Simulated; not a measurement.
{"formula": "C4H18Cl2CuN10O2", "space_group": "P-1", "property": "effective masses", "method": {"name": "r²SCAN+rVV10 without spin–orbit coupling or phonons, as the bare bands' conductivity masses, averaged over each edge's carriers at 300 K", "program": "The DFT code and BoltzTraP2 26.3.1"}, "notes": ["A carrier's mass is the harmonic mean over directions.", "The distance to the next band is the least at one k-point, among the states within 0.1 eV of the edge.", "The moments are held in their order, which a real crystal may have lost at 300 K. Another order, even of nearly the same energy, can halve or double a heavy mass.", "Values are capped at 50 mₑ. A heavier mass is only rough, and the interpolation's noise can make it far too light.", "Coordinates of k are in the reciprocal axes of the conventional cell.", "The remaining notes are on the crystal's structure and ground state.", "Without a U, the gap in r²SCAN+rVV10 of a compound with moments on an open d shell can be several times too narrow.", "r²SCAN+rVV10 can choose the wrong magnetic order, or give one to a crystal that really has none."], "caution": "Some of these results are doubtful; see the notes after them.", "structure": {"cell": {"a": 6.454, "b": 9.39, "c": 12.528, "alpha": 101.97, "beta": 106.5, "gamma": 105.25}, "sites": [["Cu", "2i", 0.2033, 0.431, 0.4394], ["C", "2i", 0.0437, 0.4702, 0.2073], ["C", "2i", 0.0109, 0.2034, 0.2053], ["C", "2i", 0.3938, 0.6562, 0.6741], ["C", "2i", 0.3099, 0.3835, 0.6703], ["O", "2i", 0.2072, -0.0199, 0.6086], ["O", "2i", 0.3165, 0.8652, 0.0754], ["N", "2i", 0.0323, 0.6864, 0.8455], ["N", "2i", 0.051, 0.9371, 0.871], ["N", "2i", 0.0032, 0.4473, 0.8673], ["N", "2i", 0.1561, 0.5333, 0.3191], ["N", "2i", 0.1052, 0.2353, 0.3182], ["N", "2i", 0.3218, 0.6286, 0.5611], ["N", "2i", 0.217, 0.3247, 0.557], ["N", "2i", 0.397, 0.5409, 0.7245], ["N", "2i", 0.3329, 0.2984, 0.7436], ["N", "2i", 0.4664, 0.7998, 0.751], ["H", "2i", -0.0246, 0.3339, 0.8303], ["H", "2i", 0.0399, 1.0278, 0.8412], ["H", "2i", 0.1104, 0.7262, 0.9348], ["H", "2i", 0.1989, 0.6507, 0.3418], ["H", "2i", 0.1477, 0.9594, 0.9558], ["H", "2i", 0.1379, 0.1428, 0.3406], ["H", "2i", 0.1369, 0.499, 0.9443], ["H", "2i", 0.1441, 0.2072, 0.5312], ["H", "2i", 0.3249, 0.7265, 0.5381], ["H", "2i", 0.2016, -0.0919, 0.6539], ["H", "2i", 0.3087, 0.8628, 0.1517], ["H", "2i", 0.4431, 0.8302, 0.0678], ["H", "2i", 0.265, 0.181, 0.7077], ["H", "2i", 0.3632, 0.009, 0.6076], ["H", "2i", 0.5471, 0.8894, 0.7266], ["H", "2i", 0.4747, 0.5774, 0.814], ["H", "2i", 0.3708, 0.3436, 0.8305], ["H", "2i", 0.4626, 0.1895, 0.1628], ["Cl", "2i", 0.2523, 0.9125, 0.3225], ["Cl", "2i", 0.3617, 0.2957, 1.0059]], "relaxed_in": "r²SCAN+rVV10", "starting_structure": "a measured one from the Crystallography Open Database"}, "values": {"electron_mass_mₑ": "over 50", "electron_masses_by_direction_mₑ": {"along b": 32, "at 9° from the normal to the ab plane": "over 50", "at 18° from a": "over 50"}, "electron_density_of_states_mass_mₑ": 17, "effective_density_of_conduction_states_at_300_K_per_cm3": 1.8e+21, "conduction_bottom_at": "zone-boundary point k = (0.5, −0.5, 0)", "distance_to_the_next_conduction_band_of_its_spin_eV": 1.72, "hole_mass_mₑ": 36, "hole_masses_by_direction_mₑ": {"along b": 13, "at 9° from the normal to the ab plane": "over 50", "at 18° from a": "over 50"}, "hole_density_of_states_mass_mₑ": 14, "effective_density_of_valence_states_at_300_K_per_cm3": 1.3e+21, "valence_top_at": "Γ", "distance_to_the_next_valence_band_of_its_spin_eV": 0.78}, "ground_state": {"method": "r²SCAN+rVV10", "program": "dft", "energy_above_hull_meV_per_atom": 53, "magnetic_order": "antiferromagnetic", "kind_of_order_is_decided_in_this_method": false}, "notes_on_the_results": {"notes": ["Electrons, whose edge lies at the zone-boundary point k = (0.5, −0.5, 0): 31.9 mₑ along b, 660 at 9° from the normal to the ab plane and 5700 at 18° from a, with a harmonic mean of 91. Their density-of-states mass, with all bands and valleys, is 17.0 mₑ. At the edge's own wavevector, the next band of its spin lies 1.79 eV higher. Among the states within 0.1 eV of the edge, that vertical distance falls to about 1.72 eV.", "Holes, whose edge lies at Γ: 12.7 mₑ along b, 310 at 9° from the normal to the ab plane and 1800 at 18° from a, with a harmonic mean of 36.3. Their density-of-states mass, with all bands and valleys, is 13.9 mₑ. At the edge's own wavevector, the next band of its spin lies 0.85 eV lower. Among the states within 0.1 eV of the edge, that vertical distance falls to about 0.78 eV.", "The gap of these bands, 1.97 eV, is well under HSE06's, 4.36, but HSE06 can overstate the gaps of such compounds, so either may be the nearer.", "The remaining notes are on the crystal's structure and ground state.", "The crystal's relaxation moved far from the starting structure.", "Its volume ends 7% smaller than in the measured structure from which it began. The calculation leaves out thermal and zero-point expansion.", "The magnetic order is undecided, since the lowest states are too close to rank with confidence."], "on_the_method": {"known_error": "We have no test on magnets or on crystals of molecules or on bands as narrow as its electrons' and holes', whose masses depend strongly on the functional, and whose real carriers often hop as small polarons."}}, "run_times": {"this_property": ["r²SCAN+rVV10 single point with band energies, 4 runs (74 atoms, 72 k-points, spin-polarised): from 3.1 min (bands at 51 k-points) to 7.2 min (bands at 320 k-points) on 16 vCPUs, summing to 20 min.", "BoltzTraP2, band interpolation and Boltzmann transport (74 atoms, 4 bands, 51 irreducible k-points): 3 s on 4 vCPUs (AMD EPYC).", "Together these used 5.2 vCPU-hours."]}}